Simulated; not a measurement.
{"formula": "NaAgS2O3·H2O", "space_group": "Pc", "property": "Bader charges", "method": {"name": "r²SCAN, with Bader's analysis of the density", "program": "our DFT code", "known_error": "In our tests on over 100 crystals, our DFT code's and VASP's mean charges of an element differed by 0.01 e in the median, and by about 0.3 e at most, in perchlorates, where our DFT code's match a calculation with all the electrons."}, "notes": ["Sites are numbered by element in the order of the structure's list, and are given only where an element's atoms differ by 0.05 e or more.", "A Bader charge is not an oxidation state: in a salt it's usually smaller, and in an alloy it also counts how the atoms share the space.", "Our own script averages the atoms' charges, and gives any maximum of the density on a bond between two like atoms of a non-metal or metalloid to those atoms.", "The remaining notes are on the crystal's structure and ground state.", "r²SCAN puts Cu's and Ag's filled d levels too high, so such a compound's gap is typically 0.8 to 1.5 eV too narrow, and can close."], "values": {"mean_charges_e": {"Na": 0.9, "Ag": 0.5, "H": 0.62, "S": 1.42, "O": -1.37}, "charges_of_unlike_sites_e": {"S1": 3.25, "S2": -0.41, "S3": 3.26, "S4": -0.42, "O1": -1.42, "O2": -1.23, "O3": -1.42, "O4": -1.41, "O5": -1.42, "O6": -1.23, "O7": -1.42, "O8": -1.41}, "mean_basin_volumes_Å3": {"Na": 8.4, "Ag": 24.0, "H": 2.1, "S": 15.1, "O": 17.2}}, "structure": {"cell": {"a": 7.712, "b": 9.174, "c": 7.729, "beta": 96.8}, "sites": [["Na", "2a", 0, 0.0117, 0], ["Na", "2a", 0.4916, 0.0572, 0.5101], ["Ag", "2a", 0.0295, 0.4344, 0.0439], ["Ag", "2a", 0.5363, 0.4487, 0.8248], ["H", "2a", 0.1489, 0.2062, 0.2972], ["H", "2a", 0.2853, 0.1993, 0.1678], ["H", "2a", 0.6766, 0.176, 0.821], ["H", "2a", 0.7792, 0.2215, 0.6736], ["S", "2a", 0.2005, 0.2, 0.7333], ["S", "2a", 0.2117, 0.4203, 0.7925], ["S", "2a", 0.7052, 0.2003, 0.1974], ["S", "2a", 0.7211, 0.4164, 0.1219], ["O", "2a", 0.0217, 0.1506, 0.7517], ["O", "2a", 0.1605, 0.1929, 0.1747], ["O", "2a", 0.236, 0.1812, 0.5515], ["O", "2a", 0.3302, 0.1265, 0.8559], ["O", "2a", 0.5286, 0.1737, 0.2442], ["O", "2a", 0.6605, 0.2109, 0.7011], ["O", "2a", 0.7344, 0.1113, 0.0438], ["O", "2a", 0.8394, 0.1762, 0.3438]], "relaxed_in": "r²SCAN", "starting_structure": "a calculated one from the Materials Project"}, "ground_state": {"method": "r²SCAN", "program": "our DFT code", "energy_above_hull_meV_per_atom": 47, "magnetic_order": "none"}, "run_times": {"this_property": ["Our DFT code, r²SCAN single point with Bader charges (40 atoms, 90 k-points): 45 s on 16 vCPUs (AMD EPYC)."]}}